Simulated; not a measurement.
{"formula": "Rb3AgCr2O8", "space_group": "P-3m1", "property": "relaxed structure and formation energy", "method": {"name": "r²SCAN", "program": "dft", "known_error": "On oxides and halides in our tests, it missed measured formation enthalpies by 0.07 eV per atom and volumes by 1% on average. Its competing phases and elements may have used any of our builds. Put on one zero, their energies agreed within 0.13 meV per atom in nine of ten, but about one magnetic run in fifty ended in another state."}, "notes": ["A learned potential took the relaxation's first steps, and DFT finished it. No distortion of lower symmetry was looked for, except any that an order of spins or orbitals brings, so the crystal may be unstable against one.", "The hull is built from a list of measured and predicted phases of these elements, in the same method. Most of those were relaxed by a learned potential and then loosely by DFT, which in a few left the potential's cell as it was.", "In our tests the cohesive energies of 22 transition metals missed by 0.4 eV per atom on average, and a compound carries its elements' errors in proportion.", "A label such as Rb1 counts that element's sites, in the structure's order.", "The formation energy is relative to bcc Rb, fcc Ag, antiferromagnetic bcc Cr and O₂ molecules.", "Our list of phases has no other structure of this formula, so none was compared.", "In a chromate or an alkali metal's vanadate, the gap in r²SCAN can be too wide, as four were by 15 to 23% in our tests."], "values": {"formation_energy_eV_per_atom": -1.909, "energy_above_hull_meV_per_atom": 0, "cohesive_energy_eV_per_atom": 4.4, "band_gap_eV": 2.66, "gap_is_direct": false, "least_direct_gap_eV": 2.7, "density_g_per_cm3": 4.16, "volume_Å3_per_atom": 17.0, "magnetic_order": "none", "dimensions_of_bonding": 3, "is_polar": false, "nearest_neighbours_Å": {"Cr–O": 1.62, "Ag–O": 2.43, "Rb–O": 2.78}, "neighbours": {"Rb1": "12 O (6 at 3.02 and 6 at 3.44 Å)", "Rb2": "10 O (1 at 2.78, 6 at 2.99 and 3 at 3.21 Å)", "Ag": "6 O at 2.43 Å [AgO₆ octahedron, angles 84 to 96°]", "Cr": "4 O (1 at 1.62 and 3 at 1.65 Å) [CrO₄ tetrahedron]", "O1": "1 Cr at 1.62 Å and 4 Rb (1 at 2.78 and 3 at 3.44 Å)", "O2": "1 Cr at 1.65 Å, 1 Ag at 2.43 Å (Cr–O–Ag 161°) and 4 Rb (2 at 2.99, 1 at 3.02 and 1 at 3.21 Å)"}, "shortest_distances_of_other_pairs_Å": {"Rb–Cr": 3.38, "Rb–Ag": 3.66}, "lowest_mixture_of_other_formulas": [{"formula": "Rb2CrO4", "space_group": "Pnma", "share_of_atoms": 0.75, "formation_energy_eV_per_atom": -2.148, "structure_is_from": "the Materials Project"}, {"formula": "Ag2CrO4", "space_group": "Pnma", "share_of_atoms": 0.25, "formation_energy_eV_per_atom": -1.17, "structure_is_from": "the Materials Project"}], "energy_above_that_mixture_meV_per_atom": -5}, "structure": {"cell": {"a": 5.943, "c": 7.781}, "sites": [["Rb", "1a", 0, 0, 0], ["Rb", "2d", "1/3", "2/3", 0.3362], ["Ag", "1b", 0, 0, 0.5], ["Cr", "2d", "1/3", "2/3", 0.7711], ["O", "2d", "1/3", "2/3", 0.9793], ["O", "6i", 0.1826, 0.8174, 0.697]], "relaxed_in": "r²SCAN", "before_relaxation": {"source": "a calculated one from the Alexandria database", "space_group": "P-3m1", "cell": {"a": 6.077, "c": 7.93}, "sites": [["Rb", "1a", 0, 0, 0], ["Rb", "2d", "1/3", "2/3", 0.3295], ["Ag", "1b", 0, 0, 0.5], ["Cr", "2d", "1/3", "2/3", 0.7675], ["O", "2d", "1/3", "2/3", 0.9751], ["O", "6i", 0.1833, 0.8167, 0.6948]]}}, "notes_on_the_results": {"notes": ["Through its 6 O, Ag shares corners with 6 Cr. Through its 4 O, Cr shares corners with 3 Ag. That count leaves out Rb.", "The relaxed crystal is itself among the listed phases, one from Alexandria.", "No moments survive from a start with parallel spins.", "The band gap is indirect, from Γ to M. The least direct gap lies at L."]}, "run_times": {"relaxation_and_ground_state": ["The learned potential PET-OMat, first guess at the structure, which DFT may not use (14 atoms): 11 s on 4 vCPUs (AMD EPYC).", "r²SCAN single point, 2 runs (14 atoms): 9 s (36 k-points, spin-polarised) and 15 s (240 k-points) on 4 vCPUs (Intel Xeon).", "r²SCAN relaxation (14 atoms, 36 k-points, 6 steps): 22 s on 4 vCPUs (Intel Xeon).", "r²SCAN single point with band energies, 2 runs (14 atoms, 36 k-points): 11 s (bands at 22 k-points) and 13 s (bands at 38 k-points) on 4 vCPUs (Intel Xeon).", "Together these used 5.4 vCPU-minutes."]}}